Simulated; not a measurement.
{"series": "cyclo[C(CH3)(SiI2)CHCHCHCH]* → (MeCp)* + SiI2* (MeCp is methylcyclopentadienyl, C6H7), on the clean faces of conductors", "what_changes": "the face", "about": "These values are gathered from the members' own records, and the series may have further members that aren't given here. A pair of members is compared in the methods that have both. The methods disagree on it if two put it in opposite orders, each by more than any stated margin, and it's otherwise too close to tell if one is within that margin. Signs are counted likewise. A percentage is null where the mean size is within the margin. Agreement between methods doesn't show that they're right.", "quantities": [{"quantity": "the reaction's energy, in eV", "methods_and_checks": ["Plane-wave PAW DFT. rev-vdW-DF2 made the structures and vibrations, from starts that learned potentials proposed, and r²SCAN+rVV10, optB88-vdW and RPBE are single points on those structures. optB88-vdW is close kin to rev-vdW-DF2, so their agreement shows little, and RPBE has no dispersion, so it binds large fragments too weakly. A star marks what is adsorbed. Each fragment is alone in its cell on a clean face, where a film that grows is crowded and rough. Energies are electronic, with no zero-point energy unless they say so. Against 9 binding energies of H, O and small molecules on Ru, Rh and Ir, derived from measurements, the mean absolute error was 0.33 eV (29% of the mean size) in rev-vdW-DF2, 0.49 (43%) in r²SCAN+rVV10, 0.33 (29%) in optB88-vdW and 0.29 (25%) in RPBE. In rev-vdW-DF2, all of them were too strong. RPBE's error is mostly that of NH₃ and two alkanes, which it binds too weakly or not at all. In rev-vdW-DF2, 7 differences between them of over 0.2 eV (0.61 on average) were 25% off, and 100% had the right sign. So rev-vdW-DF2 missed our pass mark (0.2 eV and 25%, with differences under 50% off and 85% right in sign). Trends between faces are barely tested. No measured case had a halogen, a precursor or a large ligand, or was on Mo or a compound."], "members": [{"member": "HfSi(210)", "rev-vdW-DF2": -0.55, "r²SCAN+rVV10": -0.57, "optB88-vdW": -0.62, "RPBE": -1.0}, {"member": "PtSi(011)", "rev-vdW-DF2": 0.33, "r²SCAN+rVV10": 0.41, "optB88-vdW": 0.36, "RPBE": -0.08}, {"member": "ZrSi₂(021)", "rev-vdW-DF2": -0.76, "r²SCAN+rVV10": -0.82, "optB88-vdW": -0.75, "RPBE": -1.19}], "agreement": {"margin": 0.05, "all methods but RPBE": {"on_each_member's_sign": {"agree": 3, "disagree": 0}, "on_each_pair's_order": {"agree": 3, "disagree": 0}}, "all methods": {"on_each_member's_sign": {"agree": 2, "disagree": 1}, "on_each_pair's_order": {"agree": 3, "disagree": 0}}, "r²SCAN+rVV10 against rev-vdW-DF2": {"on_each_member's_sign": {"agree": 3, "disagree": 0}, "on_each_pair's_order": {"agree": 3, "disagree": 0}, "mean_difference": 0.0, "mean_absolute_difference_as_percent_of_the_mean_size": 9.8, "mean_absolute_difference_in_changes_between_members_as_percent_of_their_mean_size": 12.8}, "optB88-vdW against rev-vdW-DF2": {"on_each_member's_sign": {"agree": 3, "disagree": 0}, "on_each_pair's_order": {"agree": 3, "disagree": 0}, "mean_difference": -0.01, "mean_absolute_difference_as_percent_of_the_mean_size": 6.7, "mean_absolute_difference_in_changes_between_members_as_percent_of_their_mean_size": 9.2}, "RPBE against rev-vdW-DF2": {"on_each_member's_sign": {"agree": 2, "disagree": 1}, "on_each_pair's_order": {"agree": 3, "disagree": 0}, "mean_difference": -0.43, "mean_absolute_difference_as_percent_of_the_mean_size": 78.7, "mean_absolute_difference_in_changes_between_members_as_percent_of_their_mean_size": 3.7}}}, {"quantity": "the barrier, as the rise from the reactants to the highest of them, the top and the products, in eV", "methods_and_checks": ["Plane-wave PAW DFT. rev-vdW-DF2 made the structures and vibrations, from starts that learned potentials proposed, and r²SCAN+rVV10, optB88-vdW and RPBE are single points on those structures. optB88-vdW is close kin to rev-vdW-DF2, so their agreement shows little, and RPBE has no dispersion, so it binds large fragments too weakly. A star marks what is adsorbed. Each fragment is alone in its cell on a clean face, where a film that grows is crowded and rough. Energies are electronic, with no zero-point energy unless they say so. Against 15 barriers of small molecules on Ru, Rh, Ir and NiAl, derived from measurements (three are those of functionals that match molecular beams, one of them RPBE), the mean absolute error was 0.41 eV (46% of the mean size) in rev-vdW-DF2, 0.50 (55%) in r²SCAN+rVV10, 0.35 (39%) in optB88-vdW and 0.16 (18%) in RPBE. On average rev-vdW-DF2 put the 7 from the gas 0.56 eV (77%) too low, the 5 splittings on the surface 0.29 eV (31%) too low and the 3 recombinations 0.28 eV (22%) too high. In rev-vdW-DF2, 29 differences between them of over 0.2 eV (0.87 on average) were 58% off, and 86% had the right sign. So rev-vdW-DF2 missed our pass mark (0.2 eV and 25%, with differences under 50% off and 85% right in sign). RPBE met it. Trends between faces are barely tested. No measured case had a halogen, a precursor or a large ligand, or was on Mo or a silicide."], "members": [{"member": "HfSi(210)", "rev-vdW-DF2": 0.92, "r²SCAN+rVV10": 1.04, "optB88-vdW": 0.9, "RPBE": 0.72}, {"member": "PtSi(011)", "rev-vdW-DF2": 1.33, "r²SCAN+rVV10": 1.52, "optB88-vdW": 1.35, "RPBE": 1.34}, {"member": "ScSi(010)", "note": "On the lowest proposed path DFT couldn't converge this step's saddle, so the barrier is only an estimate, which may be too high or too low. Further bonds part past its top. cyclo[C(CH3)(SiI2)CHCHCHCH]* has a pose 0.57 eV lower in rev-vdW-DF2 that counts as broken, though its Si–I distance is only 3.36 Å, so its energy depends on where a bond is taken to end. ", "rev-vdW-DF2": 0.31, "r²SCAN+rVV10": 0.36, "optB88-vdW": 0.32, "RPBE": 0.63}, {"member": "ZrSi₂(021)", "rev-vdW-DF2": 0.33, "r²SCAN+rVV10": 0.42, "optB88-vdW": 0.25, "RPBE": 0.12}], "agreement": {"margin": 0.05, "all methods but RPBE": {"on_each_member's_sign": {"agree": 4, "disagree": 0}, "on_each_pair's_order": {"agree": 5, "disagree": 1}}, "all methods": {"on_each_member's_sign": {"agree": 4, "disagree": 0}, "on_each_pair's_order": {"agree": 5, "disagree": 1}}, "r²SCAN+rVV10 against rev-vdW-DF2": {"on_each_member's_sign": {"agree": 4, "disagree": 0}, "on_each_pair's_order": {"agree": 5, "disagree": 0, "too_close_to_tell": 1}, "mean_difference": 0.112, "mean_absolute_difference_as_percent_of_the_mean_size": 15.6, "mean_absolute_difference_in_changes_between_members_as_percent_of_their_mean_size": 12.3}, "optB88-vdW against rev-vdW-DF2": {"on_each_member's_sign": {"agree": 4, "disagree": 0}, "on_each_pair's_order": {"agree": 5, "disagree": 0, "too_close_to_tell": 1}, "mean_difference": -0.0175, "mean_absolute_difference_as_percent_of_the_mean_size": 4.5, "mean_absolute_difference_in_changes_between_members_as_percent_of_their_mean_size": 9.0}, "RPBE against rev-vdW-DF2": {"on_each_member's_sign": {"agree": 4, "disagree": 0}, "on_each_pair's_order": {"agree": 5, "disagree": 0, "too_close_to_tell": 1}, "mean_difference": -0.02, "mean_absolute_difference_as_percent_of_the_mean_size": 25.6, "mean_absolute_difference_in_changes_between_members_as_percent_of_their_mean_size": 49.3}}}]}